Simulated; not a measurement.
{"conductor": "TaN (rock salt)", "space_group": "Fm-3m (225)", "shape": "a free-standing wire along [111]", "atoms_in_the_bare_cut's_repeat": "Ta5N5", "nominal_diameter_nm_at_r²SCAN's_lattice": 0.42, "series": ["The wires of TaN (rock salt) along [111]"], "about": "The ballistic conductance counts the channels that are open along the current, with the atoms at rest. It's the most that this perfect periodic structure could pass, with ideal contacts, and isn't a resistivity: a real line conducts far less once it's longer than a mean free path, and roughness can scatter its surface's states most.", "method": "Plane-wave PAW DFT in VASP, in r²SCAN, PBEsol, RPBE and PBEsol+SOC, at 450 eV, with the datasets N and Ta_pv, about 11 Å of vacuum and no dipole correction. The structure is r²SCAN's, and in PBEsol and RPBE it's scaled evenly to that method's own bulk volume, without being relaxed again. PBEsol+SOC adds spin–orbit coupling to PBEsol's converged potential, without further self-consistency. The self-consistent run, which gives the work function, has a Gaussian smearing of 0.06 eV, and k-points that span 60 Å or more. In its fixed potential we took the bands and their slopes at 36 k-points in r²SCAN, on a mesh that is 4 times as fine near the Fermi level. Our own script then continued each level linearly across its cell of that mesh, found the chemical potential at 300 K, and averaged the number of open channels over the electrons' energies. The bulk's values are calculated likewise, along the same direction. The nominal diameter and cross-section are those of a cylinder that holds the conductor's atoms at the bulk's mean volume for an atom. The excess energy is at 0 K, over as much of the bulk crystal as its atoms make. 1 fΩ m² is 10⁻¹⁵ Ω m², and one quantum is 77.5 µS.", "structure_found_by": "Of the round cuts of about this diameter through the crystal, we took the one that breaks the fewest bonds for its girth and keeps near the formula, by a count of bonds and not by DFT. It keeps r²SCAN's bulk lattice along its axis, in the shortest repeat. PBEsol relaxed all its atoms, both as cut and from a shaken start with no symmetry. The shaken one ended no lower, to within 5 meV, so r²SCAN then relaxed the other. Longer repeats and other packings weren't searched, so it needn't be the lowest form, and a real wire might reconstruct or break up. r²SCAN's relaxation has 0.1 eV of smearing, and k-points that span 80 Å or more. With those it also tried a start with parallel moments and one with mixed signs. No moment of 0.1 μB stayed that lowers the cell by 3 meV, so the final runs start with no spin. r²SCAN was also searched again with its final run's settings, from parallel and mixed moments, and the lowest settled state is taken if it's over 3 meV lower, in that method alone and with no further relaxation.", "tests": "Our sums gave free electrons' exact conductance within 1% in one, two and three dimensions, but they can miscount at a node or a small gap, usually upwards, unless the mesh there is very fine. Several metals' bulk conductances are within about 1% of those that a second code, our DFT code, gave by another method, and CoSi's and CuAl2's within 3%. A finer mesh moved most tested bulks' by at most about 1%. In six wires, of Cu, Ru, Mo, NiAl, CoSi and NbAs, a cutoff of 600 eV, 5 Å more vacuum or denser k-points in the self-consistent run moved r²SCAN's conductance by at most 1.3%, its excess energy by 0.2% and its work function by 0.09 eV (2%). Two other settings matter more. ", "lab_check": "The conductance hasn't been checked against measurements. The work functions missed our check, on 24 clean faces of ten elements, in films of 1.5 nm or more, against Derry, Kern and Worth's recommended values (as arXiv:1902.07811 quotes them). On average r²SCAN's were 0.28 eV (5.9%) off, PBEsol's 0.20 eV (4.2%) and RPBE's 0.41 eV (8.7%), mostly too low, where our mark was 5%. Their changes between faces were 38 to 43% off, against a mark of 35%, though about 89% had the right sign.", "doubts": ["Some of these results are doubtful; see the notes after them."], "results": {"r²SCAN": {"ballistic_conductance_along": {"[111]": {"in_quanta_of_2e2_over_h": 0.0, "per_area_of_the_cross_section_per_fOhm_m2": 0.0, "the_bulk's_per_fOhm_m2": 1.69, "over_the_bulk's": 0.0, "quanta_with_the_chemical_potential_shifted_by_eV": {"-0.2": 0.0115, "-0.1": 0.0002, "+0.1": 0.0002, "+0.2": 0.0075}, "conductivity_over_the_bulk's_if_all_states_had_one_lifetime": 0.0}}, "gap_eV": 0.66, "density_of_states_at_the_chemical_potential_per_eV_and_atom_of_the_conductor": 0.0, "the_bulk's_density_of_states": 0.388, "work_function_eV": 3.7, "excess_energy_eV_per_atom": 1.605, "excess_energy_per_nominal_surface_J_m2": 2.55}, "PBEsol": {"lengths_scaled_by": 0.9947, "ballistic_conductance_along": {"[111]": {"in_quanta_of_2e2_over_h": 0.0003, "per_area_of_the_cross_section_per_fOhm_m2": 0.0002, "the_bulk's_per_fOhm_m2": 1.71, "over_the_bulk's": 0.0001, "quanta_with_the_chemical_potential_shifted_by_eV": {"-0.2": 0.345, "-0.1": 0.0087, "+0.1": 0.0065, "+0.2": 0.237}, "conductivity_over_the_bulk's_if_all_states_had_one_lifetime": 0.0}}, "gap_eV": 0.47, "density_of_states_at_the_chemical_potential_per_eV_and_atom_of_the_conductor": 0.0004, "the_bulk's_density_of_states": 0.391, "work_function_eV": 3.78, "excess_energy_eV_per_atom": 1.767, "excess_energy_per_nominal_surface_J_m2": 2.83}, "RPBE": {"lengths_scaled_by": 1.0086, "ballistic_conductance_along": {"[111]": {"in_quanta_of_2e2_over_h": 0.0002, "per_area_of_the_cross_section_per_fOhm_m2": 0.0001, "the_bulk's_per_fOhm_m2": 1.66, "over_the_bulk's": 0.0001, "quanta_with_the_chemical_potential_shifted_by_eV": {"-0.2": 0.189, "-0.1": 0.0044, "+0.1": 0.0029, "+0.2": 0.122}, "conductivity_over_the_bulk's_if_all_states_had_one_lifetime": 0.0}}, "gap_eV": 0.51, "density_of_states_at_the_chemical_potential_per_eV_and_atom_of_the_conductor": 0.0002, "the_bulk's_density_of_states": 0.413, "work_function_eV": 3.63, "excess_energy_eV_per_atom": 1.319, "excess_energy_per_nominal_surface_J_m2": 2.06}, "PBEsol+SOC": {"lengths_scaled_by": 0.9947, "ballistic_conductance_along": {"[111]": {"in_quanta_of_2e2_over_h": 0.0012, "per_area_of_the_cross_section_per_fOhm_m2": 0.0007, "the_bulk's_per_fOhm_m2": 1.61, "over_the_bulk's": 0.0004, "quanta_with_the_chemical_potential_shifted_by_eV": {"-0.2": 0.632, "-0.1": 0.0336, "+0.1": 0.0214, "+0.2": 0.51}, "conductivity_over_the_bulk's_if_all_states_had_one_lifetime": 0.0001}}, "gap_eV": 0.39, "density_of_states_at_the_chemical_potential_per_eV_and_atom_of_the_conductor": 0.0013, "the_bulk's_density_of_states": 0.39}}, "agreement_on_the_conductance_per_area": {"[111]": {"range_across_methods_as_percent_of_their_mean": 283, "it_is": "below the bulk's in every method"}}, "inside_the_wire": {"about": "In r²SCAN.", "a_bond_joins_atoms_of_the_ideal_cut_within_A": 2.64, "percent_of_the_bulk's_bonds_lost": 53, "mean_change_in_a_bond's_length_percent": -8.6, "widest_distance_across_between_nuclei_A": 3.0, "percent_of_atoms_that_lost_a_bond": 100}, "structure_in_r²SCAN": {"repeat_A": [[7.6204, 0.0, 0.0]], "currents'_directions": {"[111]": [1.0, 0.0, 0.0]}, "atoms_A": [["N", 3.81, 2.863, 5.926], ["Ta", 0.0, 3.554, 6.324], ["Ta", 2.576, 4.666, 5.89], ["N", 6.218, 4.921, 6.204], ["Ta", 5.045, 3.733, 7.505], ["N", 1.402, 4.133, 7.568], ["Ta", 4.941, 4.169, 4.92], ["Ta", 2.679, 2.645, 7.559], ["N", 1.252, 3.895, 4.819], ["N", 6.368, 2.421, 7.372]]}, "notes_on_the_results": {"doubts": ["Ideal rock-salt TaN, our reference, is unstable: the interior of its thicker (100) and (110) films relaxed away from it. Such a distortion may be part of this wire's differences from the bulk.", "In r²SCAN, PBEsol, RPBE and PBEsol+SOC it has a gap, so only thermal carriers conduct, and their number is very unsure, as these functionals usually underestimate gaps. The work function is then counted from within that gap."]}, "run_times": ["r²SCAN relaxation of a bulk crystal, in VASP, 2 runs (2 atoms): 19 to 34 s each on 16 vCPUs (AMD EPYC, Intel Xeon).", "r²SCAN bands of a bulk crystal, in VASP (2 atoms): 285 s on 16 vCPUs (Intel Xeon).", "PBEsol relaxation of a bulk crystal, in VASP, 2 runs (2 atoms): 20 to 42 s each on 16 vCPUs (AMD EPYC, Intel Xeon).", "PBEsol bands of a bulk crystal, in VASP (2 atoms): 101 s on 16 vCPUs (Intel Xeon).", "RPBE relaxation of a bulk crystal, in VASP, 2 runs (2 atoms): 15 to 23 s each on 16 vCPUs (AMD EPYC).", "RPBE bands of a bulk crystal, in VASP (2 atoms): 81 s on 16 vCPUs (AMD EPYC).", "PBEsol bands with spin–orbit coupling of a bulk crystal, in VASP (2 atoms): 402 s on 16 vCPUs (Intel Xeon).", "PBEsol relaxation of a wire, in VASP, 2 runs (10 atoms): 199 to 203 s each on 32 vCPUs (AMD EPYC).", "r²SCAN relaxation of a wire, in VASP (10 atoms): 150 s on 32 vCPUs (Intel Xeon).", "r²SCAN single point of a wire, in VASP, 4 runs (10 atoms): 129 to 499 s each on 32 vCPUs (AMD EPYC).", "r²SCAN bands of a wire, in VASP (10 atoms): 225 s on 32 vCPUs (AMD EPYC).", "r²SCAN single point of a bulk crystal, in VASP (2 atoms): 75 s on 16 vCPUs (AMD EPYC).", "PBEsol bands of a wire, in VASP (10 atoms): 176 s on 32 vCPUs (AMD EPYC).", "PBEsol single point of a bulk crystal, in VASP (2 atoms): 18 s on 16 vCPUs (AMD EPYC).", "RPBE bands of a wire, in VASP (10 atoms): 165 s on 32 vCPUs (AMD EPYC).", "RPBE single point of a bulk crystal, in VASP (2 atoms): 21 s on 16 vCPUs (AMD EPYC).", "PBEsol bands with spin–orbit coupling of a wire, in VASP (10 atoms): 514 s on 32 vCPUs (Intel Xeon)."]}